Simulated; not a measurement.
{"formula": "SrIn2As2", "space_group": "P6_3/mmc", "property": "the elastic constants, and the bulk, shear and Young's moduli", "method": {"name": "small strains, starting from the crystal as relaxed in BLYP", "program": "our DFT code", "run_in": "BLYP", "as_run": ["Our DFT code strained the relaxed crystal, in BLYP."], "in_general": "The cell is strained slightly along each independent direction, its atoms are relaxed, and the elastic constants are read from the stresses, in the ground state's own method and magnetic order. The moduli are Hill's means for a dense polycrystal at 0 K. They say how a perfect crystal gives at first, and nothing of when it yields or breaks. Our DFT code, VASP or ABINIT gives the forces and stresses, and our own scripts fit the constants to them. Outside our DFT code they also relax the atoms, and they correct VASP's stress for its cutoff."}, "notes": ["Our DFT code strained the relaxed crystal, in BLYP."], "structure": {"cell": {"a": 4.398, "c": 18.639}, "sites": [["Sr", "2a", 0, 0, 0], ["In", "4f", "1/3", "2/3", 0.1725], ["As", "4f", "1/3", "2/3", 0.6079]], "relaxed_in": "BLYP", "starting_structure": "a calculated one from the Materials Project"}, "values": {"bulk_modulus_in_GPa": 36, "shear_modulus_in_GPa": 26, "Young's_modulus_in_GPa": 62}, "notes_on_the_results": {"notes": ["Elastic constants in GPa (atoms relaxed under strains of about 1%, x along a and y in the plane of a and b): C₁₁ = 71.6, C₁₂ = 17.5, C₁₃ = 18.5, C₃₃ = 72.7, C₄₄ = 23.9.", "A polycrystal, by Hill's mean: bulk modulus 36.1 GPa, shear modulus 25.7 GPa, Young's modulus 62.3 GPa, Poisson's ratio 0.21."]}, "run_times": {"this_calculation": ["Our DFT code, BLYP relaxation in a fixed cell for the elastic constants, 4 runs (10 atoms, 1,024 k-points): from 20 s (3 steps) to 2.5 min (4 steps) on 16 vCPUs, summing to 4.8 min."]}}